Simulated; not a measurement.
{"property": "adsorption energy", "adsorbate": "SiMe3(OMe)", "adsorbate_name": "methoxytrimethylsilane", "adsorbate_formula": "C4H12OSi", "surface": "bare CoSi₂(111), ending in a Si–Co–Si trilayer", "series": ["Adsorption of trimethylsilyl compounds, Me3SiX, on bare CoSi₂(111), ending in a Si–Co–Si trilayer, changing the group X", "Adsorption of SiMe3(OMe) on bare silicides and aluminides, changing the compound"], "definition": "The energy of the slab with one adsorbate, less those of the relaxed clean slab and the free adsorbate, so that a negative one means binding. It has no zero-point, thermal or spin–orbit term.", "method": "Plane-wave PAW DFT, with a dipole correction and Gaussian smearing of 0.2 eV, extrapolated to none. r²SCAN+rVV10 relaxed the slabs at a cutoff of 570 eV with a shifted 3×3 mesh. rev-vdW-DF2 and vdW-DF2 each relaxed the lowest structure and its references again, with no search of its own (so a looser form may be lower in it) and with the slab scaled to its own lattice, at 510 eV (570 for vdW-DF2). The free adsorbate is in a box, at Γ with 0.01 eV of smearing, relaxed from a conformer that the learned potential OrbMol chose. The DFT code's cutoffs are the middle of a smooth edge, and its single points have its search for lower electronic states. The slab's runs have no spin.", "slab": "The slab was cut from the bulk crystal, with 3 Si–Co–Si trilayers. The lowest is held at the bulk's places. Its cell has 54 Si and 27 Co, and one adsorbate on one side, which is 0.91 per nm².", "search": "The learned potential PET-MAD with D3 and another learned potential proposed poses from 240 starts and 48 further moves. DFT took a few steps in 10 trials, and went on to relax 4. The search was for the whole molecule, and didn't look for its reactions, whose products may lie much lower. Starts were put in contact, so a barrier may lie between the gas and a structure here.", "known_errors": "This sort of face wasn't checked against measurements. On others r²SCAN+rVV10 mostly bound small adsorbates too strongly, with mean errors of 23% for atoms, radicals and CO on bare metals, 31% for other molecules there and 41% on bare conducting compounds. Against the RPA on its own structures, on Cu, Ru, Mo and TiN, r²SCAN+rVV10 bound molecules more strongly by 0.42 eV on average (44%, in 38 cases), and atoms and radicals by 0.45 eV (12%, in 17). rev-vdW-DF2 did so by 21% and 13%. In 70 random cases, two searches that were at least as thorough as this one differed by over 0.05 eV in five (by up to 1.2 eV, or about 50%), and in a sixth only one of them found a minimum with the molecule whole. So a lower structure is missed in a few per cent or more. In 25 cases, 1.3 to 2 times the area moved the energy by 0.02 eV on average (1%), and 0.19 at most. On ten metallic faces two more held layers moved CO's and O's energies by 0.06 eV on average (2%), and by 0.13 at most.", "adsorption_energy_eV": {"r²SCAN+rVV10": -0.73, "rev-vdW-DF2": -0.6, "vdW-DF2": -0.46}, "agreement": "The 3 functionals agree on the sign. They span 0.27 eV, or 37% of r²SCAN+rVV10's value.", "log10_of_the_desorption_rate_per_s": {"about": "Only an estimate, which takes the binding energy for the barrier. Its prefactor of 1e16 per second is assumed, and could be off by two or three powers of ten. Each 0.1 eV of error in the energy is about another, and r²SCAN+rVV10 mostly binds too strongly, so the true rate is probably higher, and may lie outside the range. A reaction may come first.", "150 °C": {"r²SCAN+rVV10": 7, "range_over_the_functionals": [7, 11]}, "300 °C": {"r²SCAN+rVV10": 10, "range_over_the_functionals": [10, 12]}}, "in_r²SCAN+rVV10": {"geometry": {"about": "A bond here is a distance within 0.4 Å of the sum of two covalent radii, or 0.3 Å with H.", "binding": "Its O is bonded to 1 Si of the surface.", "bonds_to_the_surface": {"adsorbate O (which had bonds to 1 C and 1 Si) to surface Si": {"ang": [1.95], "bond_index_ICOBI": [0.41]}}, "height_of_its_lowest_O_over_the_outermost_Si_ang": 2.03, "its_most_changed_bonds_free_and_adsorbed_ang": {"Si–O": [[1.653, 1.758]], "C–O": [[1.413, 1.465]], "Si–C": [[1.868, 1.848], [1.868, 1.849], [1.858, 1.865]]}, "angles_free_and_adsorbed_deg": {"at its bonded O": [[122.8], [112.1]]}, "largest_move_in_the_slab_but_for_H_ang": {"Si": 0.08}, "shortest_distance_to_its_periodic_images_ang": 6.4}, "parts_of_the_energy_eV": {"straining_the_slab": 0.07, "straining_the_adsorbate": 0.32, "between_its_periodic_images_without_the_slab": 0.0, "joining_the_two_in_those_shapes": -1.12}, "rVV10's_term_within_the_whole_eV": -0.47, "bader_charges_e": {"net_on_the_adsorbate's_atoms": -0.08, "at_its_closest_bonds_before_and_after": {"adsorbate O (which had bonds to 1 C and 1 Si)": [-1.42, -1.47], "surface Si": [0.41, 0.81]}}, "dipole_of_the_free_adsorbate_debye": 0.98, "work_function_clean_and_covered_eV": [5.33, 3.86], "other_relaxed_structures": [{"binding": "Its O is bonded to 1 Si of the surface.", "closest_bonds": ["adsorbate O (which had bonds to 1 C and 1 Si) to surface Si, 2.02 Å"], "energy_from_the_same_zero_eV": -0.59}], "structure": {"about": "In Å, from the slab's nearest atom, with z along the outward normal.", "cell_ang": [[11.259, 0.0, 0.0], [-5.629, 9.75, 0.0], [0.0, 0.0, 29.0]], "adsorbate": ["Si 1.10 0.20 3.21", "C 0.12 0.41 4.79", "H 0.84 0.65 5.58", "H -0.43 -0.47 5.10", "H -0.57 1.25 4.72", "C 2.12 -1.34 3.26", "H 2.71 -1.47 2.36", "H 2.81 -1.30 4.11", "H 1.51 -2.24 3.39", "C 2.08 1.75 2.97", "H 2.57 1.96 3.93", "H 1.44 2.60 2.74", "H 2.85 1.68 2.21", "C -1.29 -0.73 2.43", "O -0.10 -0.03 1.94", "H -0.99 -1.62 2.98", "H -1.88 -1.02 1.57", "H -1.86 -0.05 3.05"], "nearest_atoms_of_the_slab": ["Si 0.00 0.00 0.00", "Si -3.80 -0.01 -0.10", "Si -1.90 -3.28 -0.10", "Si 1.84 3.23 -0.14", "Si 3.72 -0.02 -0.12", "Si -1.91 -1.11 -1.51", "Co -1.90 1.05 -0.77", "Si 1.84 -3.27 -0.09", "Co -0.03 -2.17 -0.77", "Co -3.78 -2.19 -0.72", "Co 1.84 1.06 -0.79", "Co 3.73 -2.20 -0.73", "Si 3.73 2.15 -1.54", "Si 5.60 3.23 -0.05"]}}, "as_the_other_functionals_relaxed_it": {"rev-vdW-DF2": {"lattice_longer_by_percent": 0.8, "bond_from_its_O_to_Si_ang": 2.05}, "vdW-DF2": {"lattice_longer_by_percent": 3.1, "binding": "No atom of it is within bonding distance of the surface, and it has no ordinary hydrogen bond.", "distance_from_its_O_to_Si_ang": 3.1}}, "orbital_levels_from_the_vacuum_eV": {"about": "An empty level within 1.2 eV of the vacuum is left out.", "r²SCAN+rVV10": {"free_adsorbate": {"highest_filled": -6.44}}}, "runs_below": "They are those on the slab with its adsorbate, and any that ran out of memory. The references' had like inputs, and are left out with their warnings. The first steps were stopped after six on purpose, which the DFT code can call a failure.", "run_times": ["relaxations with a learned potential, and not DFT (99 atoms): 33 s on one shared H100.", "search for poses with the learned potential PET-MAD-S 1.6.0 and D3 (99 atoms): 2,170 s on 16 vCPUs (AMD EPYC).", "r²SCAN+rVV10 first steps from several poses in the DFT code, 3 runs (99 atoms): 627 to 2,343 s each on 8 vCPUs (AMD EPYC, Intel Xeon).", "r²SCAN+rVV10 relaxation, 4 runs (99 atoms): 338 to 1,116 s each on 8 vCPUs (AMD EPYC, Intel Xeon).", "r²SCAN+rVV10 single point, 2 runs (99 atoms): 488 to 521 s each on 8 vCPUs (AMD EPYC, Intel Xeon).", "rev-vdW-DF2 relaxation (99 atoms): 267 s on 8 vCPUs (AMD EPYC).", "rev-vdW-DF2 single point (99 atoms): 72 s on 8 vCPUs (AMD EPYC).", "vdW-DF2 relaxation (99 atoms): 1,339 s on 8 vCPUs (AMD EPYC).", "vdW-DF2 single point (99 atoms): 160 s on 8 vCPUs (Intel Xeon)."]}